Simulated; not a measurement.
{"formula": "Sc2S3", "space_group": "P-1", "property": "point defect", "of": {"defect": "Sc vacancy", "site": ["Sc", "2i", 0.3349, 0.7474, 0.7531]}, "method": {"name": "HSE06 supercell at one k-point, with the atoms held where r²SCAN left them after a search in PBEsol, and corrected for its size", "program": "VASP 6.6.1, with our DFT code for the band gap and the permittivities, and pydefect 0.10.1 for the correction"}, "notes": ["At a charge of −1 or above, the vacancy's holes can bond the anions around it in many ways. So further starting structures brought those anions together, or moved one towards the empty site. The most promising new structures, if any, were also relaxed in r²SCAN, and count where it finds them clearly lower. A still lower one isn't ruled out.", "Only the nearest neighbours are listed, so longer bonds may be left out.", "The remaining notes are on the crystal's structure and ground state.", "The gap in r²SCAN is typically 20 to 30% too narrow, by our tests."], "caution": "Some of these results are doubtful; see the notes after them.", "structure": {"cell": {"a": 6.41, "b": 6.409, "c": 12.266, "alpha": 79.98, "beta": 85.02, "gamma": 60.04}, "sites": [["Sc", "1a", 0, 0, 0], ["Sc", "1g", 0, 0.5, 0.5], ["Sc", "2i", 0.3324, 0.3327, 0], ["Sc", "2i", 0.3329, 0.8409, 0.4778], ["Sc", "2i", 0.3349, 0.7474, 0.7531], ["S", "2i", 0.0086, 0.7069, 0.8806], ["S", "2i", 0.0258, 0.1134, 0.6186], ["S", "2i", 0.3214, 0.4858, 0.6185], ["S", "2i", 0.3335, 0.0309, 0.8806], ["S", "2i", 0.343, 0.6171, 0.1213], ["S", "2i", 0.3467, 0.218, 0.3815]], "relaxed_in": "r²SCAN", "starting_structure": "a guess, made by putting other elements into another crystal's structure, and relaxing or resizing it with learned potentials"}, "values": {"host_band_gap_eV": 2.23, "stable_charges": null, "transition_levels": [{"charges": "+1/-1", "above_valence_band_eV": null, "below_conduction_band_eV": null}, {"charges": "-1/-3", "above_valence_band_eV": 0.74, "below_conduction_band_eV": 1.49}]}, "ground_state": {"method": "r²SCAN", "program": "our DFT code", "energy_above_hull_meV_per_atom": 12, "magnetic_order": "none"}, "notes_on_the_results": {"notes": ["Charges from +1 to −3 were calculated, in a supercell of 60 atoms whose images lie 11.1 Å apart. There, at one mean-value k-point, away from Γ, VASP relaxed 45 defect structures with PBEsol, and then, with r²SCAN, the best at each charge that the defect held. A relaxation stops, often at its first step in the second functional, once it is predicted to gain under 4 meV more in the first or 8 meV in the second, and that gain is counted. One that runs out of steps may have up to 50 meV left. The size correction (after Kumagai and Oba) uses a static permittivity of 19 to 20 by axis. Of three sites it is on the one that is lowest at a charge of −3, by 0.66 and 1.05 eV in PBEsol. Its other charges were started only there, and on another site its levels may differ. Of the five sites that Sc has, only three were calculated.", "VASP then ran HSE06 on five of the defect's structures and on the perfect cell, with the atoms held. Those are the states that were stable in r²SCAN or might become so, and the hybrid hasn't tested any other charge. The valence-band top is the perfect cell's highest level, moved by r²SCAN's step from its k-point to the true top, and the gap of 2.2 eV is HSE06's by our DFT code.", "As the Fermi level rises through the gap, the defect's charge seems to go from +1 to −1, then −3. (+1/−1) isn't settled: at a charge of 0, its hole might trap itself in so polar a crystal, and no distortion that would trap it was calculated. Whatever that state's energy, the charges +1 and −1 cross 0.66 eV above the valence-band top and 1.58 eV below the conduction-band bottom, so the acceptor level is at least that deep. The charge of +1 may not be stable at all, since the state at a charge of 0 may lie lower. (−1/−3) lies 0.74 eV above the valence-band top and 1.49 eV below the conduction-band bottom. It takes more than one electron at once (negative U), and there the charge −2 lies 0.52 eV higher.", "Counting from the valence-band top, the study from r²SCAN's energies, in the same gap, has (+1/−1) unsettled at 0.57 eV; (−1/−3) at 0.58 eV.", "At a charge of −3, its 6 nearest S (at first 2.56 to 2.59 Å away) move about 0.1 Å outwards. At a charge of −1, one S atom nearby moves 1.0 Å towards the site, and then has 1 S at 2.09 Å and 1 Sc at 2.55 Å, while one other S atom moves 0.5 Å. At a charge of +1, one S atom nearby moves 2.1 Å, into the empty site, and then has 2 S at 2.09 Å.", "These further numbers aren't settled. By HSE06's own states, at +1, 0, −1, −2 and −3, (0/−1) lies 0.20 eV inside the valence band.", "The remaining notes are on the crystal's structure and ground state.", "The crystal lies 12 meV per atom above another structure of this formula, one from the Materials Project in space group Fddd."], "on_the_method": {"known_error": "This sort of defect wasn't checked systematically, but donors' levels deeper than 0.1 eV were 0.3 eV from measured ones on average, and anion vacancies' 0.5 eV."}}, "run_times": {"this_property": ["Our DFT code, r²SCAN single point (20 atoms, 24 k-points): 12 s on 4 vCPUs (AMD EPYC).", "Our DFT code, HSE06 single point with band energies (20 atoms, 30 k-points, bands at 5 k-points): 3.9 min on 32 vCPUs (AMD EPYC).", "Our DFT code, r²SCAN single point with band energies (20 atoms, 60 k-points, bands at 4 k-points): 14 s on 16 vCPUs (AMD EPYC).", "Our DFT code, r²SCAN DFPT Γ-point phonons, permittivity and Born charges with their ground state (20 atoms, 40 k-points, further k-points of its own for the field's response): 1.8 min on 16 vCPUs (AMD EPYC).", "pydefect, finite-size charge corrections, 56 runs: 2 to 3 s each on 4 vCPUs, summing to 2.1 min.", "Its runs, timed or not, include those on the perfect crystal, and the semilocal search for the defect's structures."]}}